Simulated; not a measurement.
{"formula": "Mo3Co3C", "space_group": "Fd-3m", "property": "thermal expansion", "method": {"name": "the quasi-harmonic approximation to first order (Grüneisen's relation), by finite displacements in r²SCAN", "program": "The DFT code for the forces and stresses, with our own scripts for the phonons and their sums", "known_error": "In our test of r²SCAN on 24 metals, mostly elements, the mean coefficient near 300 K was typically 10% from the measured one, and nine in ten were within 27%."}, "notes": ["The phonons are frozen waves at one special wavevector, in a supercell of 56 atoms, with the crystal pulled and pushed by up to 0.8%.", "The modes and the stiffness are kept as at 0 K, so above 300 K a real crystal's coefficient usually rises further than these do.", "The full quasi-harmonic approximation, which lets the crystal soften as it swells, is no surer than the first order. Here the full approximation takes each frequency as a straight line in the strain. In our test on seven cubic crystals, a fifth to a third of its rise over the first-order value came from that simplification.", "In our test, a finer set of wavevectors typically moved the Grüneisen parameter of a group of modes by under 0.1, but by up to 0.4, and its mean frequency by up to 6%.", "The listed modes are at the volume of 0 K, and their Grüneisen parameters are for pressure from all sides. A single mode's is less sure than a group's, above all at a low frequency.", "Left out are defects, melting and other changes of phase, and any anharmonicity beyond the modes' shift with strain.", "The spins are held in their order of 0 K at every temperature, so the change of volume as that order is lost, as in Invar, is left out too, as is their heat capacity.", "In our test of r²SCAN on magnetic metals, the mean coefficient was 1% too high for Fe, 18% too high for Co, 19% too low for Ni (against values from memory), and 2.4 times the measured one for Cr, which is near its Néel point.", "A mean coefficient is over the directions, and at one temperature unless a range is named. The bulk moduli are Reuss's bound. Those at 0 and 300 K are the static lattice's at those temperatures' volumes, so they have only the softening that comes from swelling. The modes are grouped by frequency, and their Grüneisen parameters are weighted by heat capacity. Those, the thermal pressures and any compliances are at the volume of 0 K with zero-point motion, and the mean coefficient is the thermal pressure over three times the modulus there.", "The remaining notes are on the crystal's structure and ground state.", "r²SCAN puts the magnetic metals Cr, Fe and Co too low in energy beside many of their compounds, so one that has been made can seem unstable, most of all where that element is among its competing phases.", "r²SCAN can give a metal moments that are too large, or that the real one lacks, and can choose the wrong order."], "structure": {"origin_choice": 2, "cell": {"a": 11.054}, "sites": [["Mo", "48f", 0.4282, 0.125, 0.125], ["Co", "16c", 0, 0, 0], ["Co", "32e", 0.2047, 0.2047, 0.2047], ["C", "16d", 0.5, 0.5, 0.5]], "relaxed_in": "r²SCAN", "starting_structure": "a calculated one from the Materials Project"}, "values": {"mean_linear_expansion_at_300_K_1e-6_per_K": 8.9, "mean_linear_expansion_by_temperature_1e-6_per_K": {"100 K": 5.5, "200 K": 8.0, "300 K": 8.9, "400 K": 9.4, "500 K": 9.6, "700 K": 9.9, "1000 K": 10.1, "1300 K": 10.2}, "mean_linear_expansion_from_300_to_1000_K_1e-6_per_K": 9.7, "fully_quasi_harmonic_expansion_at_300_K_1e-6_per_K": 9.4, "electrons_part_of_expansion_1e-6_per_K": 0.1, "mean_gruneisen_parameter_at_300_K": 2.14, "mean_frequency_by_third_of_the_modes_cm-1": {"lowest": 117, "middle": 186, "highest": 417}, "gruneisen_parameter_by_third_of_the_modes": {"lowest": 2.3, "middle": 2.2, "highest": 1.9}, "part_of_mean_expansion_by_third_of_the_modes_1e-6_per_K": {"lowest": 3.5, "middle": 3.2, "highest": 2.1}, "thermal_pressure_at_300_K_MPa_per_K": 6.6, "zero_point_swelling_percent_of_volume": 0.45, "volume_at_300_K_Å3_per_atom": 12.18, "density_at_300_K_g_per_cm3": 9.28, "static_bulk_modulus_GPa": 250, "bulk_modulus_at_0_K_GPa": 246, "bulk_modulus_at_300_K_GPa": 241, "heat_capacity_at_constant_pressure_at_300_K_J_per_K_mol_atoms": 22.8, "specific_heat_at_300_K_J_per_g_K": 0.336, "electrons_part_of_heat_capacity_J_per_K_mol_atoms": 0.6, "calculated_wavevectors": [{"at": "X", "modes_as_cm-1_and_gruneisen_parameter": [[67, 5.3], [67, 5.3], [79, 0.8], [79, 0.8], [82, 3.2], [82, 3.2], [104, 2.7], [104, 2.7], [106, 2.6], [106, 2.6], [110, 2.8], [110, 2.8], [110, 1.8], [110, 1.8], [130, 2.4], [130, 2.4], [130, 1.2], [130, 1.2], [134, 1.0], [134, 1.0], [138, 2.2], [138, 2.2], [144, 1.2], [144, 1.2], [151, 2.5], [151, 2.5], [154, 2.5], [154, 2.5], [156, 2.2], [156, 2.2], [159, 2.3], [159, 2.3], [167, 2.1], [167, 2.1], [168, 2.0], [168, 2.0], [171, 2.36], [171, 2.36], [172, 2.25], [172, 2.25], [180, 1.65], [180, 1.65], [185, 2.38], [185, 2.38], [193, 2.36], [193, 2.36], [193, 2.49], [193, 2.49], [200, 2.83], [200, 2.83], [214, 2.42], [214, 2.42], [217, 1.66], [217, 1.66], [228, 2.33], [228, 2.33], [246, 2.4], [246, 2.4], [254, 1.99], [254, 1.99], [260, 1.85], [260, 1.85], [263, 2.17], [263, 2.17], [268, 2.33], [268, 2.33], [269, 2.2], [269, 2.2], [310, 2.2], [310, 2.2], [314, 2.44], [314, 2.44], [560, 1.34], [560, 1.34], [585, 1.13], [585, 1.13], [616, 1.45], [616, 1.45], [618, 1.51], [618, 1.51], [634, 1.36], [634, 1.36], [645, 1.25], [645, 1.25]]}]}, "ground_state": {"method": "r²SCAN", "program": "dft", "energy_above_hull_meV_per_atom": 60, "magnetic_order": "ferromagnetic"}, "notes_on_the_results": {"notes": ["The wavevectors were chosen by the learned potential PET-OMat, which gives 10.8 × 10⁻⁶/K for the mean coefficient at 300 K, on a structure that the potential relaxed and DFT didn't. In our tests on smaller cells such a set typically missed a denser one's mean coefficient by 1%, and one time in ten by 4%.", "No mode at these wavevectors has a negative Grüneisen parameter.", "In DFT the crystal has no imaginary mode at the wavevectors that were calculated for these numbers, near the volume that zero-point motion gives it. The electrons are smeared by 0.25 eV, which can hide an instability that comes from states near the Fermi level. The crystal is stable throughout the zone in the learned potential PET-OMat, on a structure that the potential relaxed and DFT didn't.", "A separate calculation of its harmonic spectrum, by frozen waves, found no imaginary mode at its own wavevectors."]}, "run_times": {"this_property": ["The learned potential PET-OMat, relaxation, and quasi-harmonic phonons in supercells (28-atom unit cell): 3.2 min on 4 vCPUs (AMD EPYC).", "r²SCAN single point, 24 runs (spin-polarised): from 11 s (28 atoms, 5×5×5 k-mesh) to 4.3 min (56 atoms, 36 k-points) on 16 vCPUs, summing to 44 min.", "Together these used 12 vCPU-hours."]}}